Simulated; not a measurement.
{"formula": "NaZnF3", "space_group": "Cmcm", "property": "band gap", "method": {"name": "HSE06, without phonons or spin–orbit coupling, but for the values that name the coupling", "program": "dft"}, "notes": ["HSE06's band edges were sought on its k-mesh, at points where the ground state's bands lie at or near their edges, and where its own levels pointed to a narrower gap. So a place that symmetry doesn't fix is usually taken from those bands, and is only rough.", "Coordinates of k are in the reciprocal axes of the conventional cell."], "values": {"band_gap_eV": 6.76, "gap_type": "indirect", "valence_top_at": "near k = (0.41, 0, 0)", "conduction_bottom_at": "Γ", "least_direct_gap_eV": 6.98, "least_direct_gap_at": "Γ", "band_gap_with_spin_orbit_eV": 6.76}, "structure": {"cell": {"a": 3.034, "b": 10.03, "c": 7.408}, "sites": [["Na", "4c", 0, 0.2541, 0.25], ["Zn", "4a", 0, 0, 0], ["F", "4c", 0, 0.9229, 0.25], ["F", "8f", 0, 0.3697, 0.5598]], "relaxed_in": "r²SCAN", "starting_structure": "a calculated one from the Materials Cloud three-dimensional crystals database, as copied in the data set Massive Atomic Diversity"}, "ground_state": {"method": "r²SCAN", "program": "dft", "energy_above_hull_meV_per_atom": 13, "band_gap_eV": 5.0, "magnetic_order": "none"}, "notes_on_the_results": {"notes": ["Spin–orbit coupling doesn't change the gap in r²SCAN on this structure, and so is taken not to change HSE06's.", "The remaining notes are on the crystal's structure and ground state.", "The crystal lies 13 meV per atom above another structure of this formula, a measured one (COD 1546378) in space group Pnma."], "on_the_method": {"known_error": "In our tests on 19 halides to which it gave over 6 eV, HSE06 was 2 eV narrower than the measured gap on average."}}, "run_times": {"this_property": ["HSE06 single point with band energies (10 atoms, 48 k-points, bands at 1 k-point): 13 s on 16 vCPUs (AMD EPYC).", "r²SCAN+SOC single point with band energies (10 atoms, 96 k-points, with a search for the band edges over many further k-points): 8 s on 16 vCPUs (AMD EPYC).", "Together these used 5.6 vCPU-minutes.", "Of these, the runs added for a study of the band edges with spin–orbit coupling (methods run: r²SCAN+SOC) used 2.1 vCPU-minutes.", "A calculation may also rest on runs that weren't added for it."]}}